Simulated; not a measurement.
{"formula": "Nd2BiN", "space_group": "P4/nmm", "property": "relaxed structure and formation energy", "method": {"name": "r²SCAN+rVV10", "program": "our DFT code", "known_error": "On compounds with a large volume per atom in our tests, it missed measured formation enthalpies by 0.06 eV per atom and volumes by 1.7% on average. Its competing phases and elements may have used any of our builds. Put on one zero, their energies agreed within 0.13 meV per atom in nine of ten, but about one magnetic run in fifty ended in another state."}, "notes": ["A learned potential took the relaxation's first steps, and DFT finished it. No distortion of lower symmetry was looked for, except any that an order of spins or orbitals brings, so the crystal may be unstable against one.", "The values with spin–orbit coupling rest on a further run, with no atom moved. All the others leave it out. In our tests on six compounds, our DFT code and VASP differed by 0.01 eV per atom on average in the coupling's effect on the formation energy. The coupling's change in the states at the Fermi level is from a coarse mesh of k-points, which in our tests left it up to 0.06 per eV per atom off.", "The hull is built from a list of measured and predicted phases of these elements, in the same method. Most of those were relaxed by a learned potential and then loosely by DFT, which in a few left the potential's cell as it was.", "The states at the Fermi level are averaged over about 0.1 eV.", "A label such as Nd1 counts that element's sites, in the structure's order.", "The formation energy is relative to double hcp Nd, rhombohedral Bi and N₂ molecules.", "Our list of phases has no other structure of this formula, so none was compared.", "Nd is calculated as trivalent, with its 4f electrons held in the core, so their moment and levels are left out. Its PAW file is pslibrary's, regenerated with an added f projector that was set by agreement with VASP.", "Holding 4f in the core leaves false steps in formation energy from one lanthanide to the next. The energy above the hull mostly cancels these steps. A frozen 4f shell overstates the lanthanides' contraction.", "Its values with spin–orbit coupling are our DFT code's without it, plus the changes that VASP finds in r²SCAN, since our DFT code can't add it with our PAW files that hold 4f electrons in the core."], "caution": "Some of these results are doubtful; see the notes after them.", "structure": {"origin_choice": 2, "cell": {"a": 4.705, "c": 9.347}, "sites": [["Nd", "2a", 0.75, 0.25, 0], ["Nd", "2c", 0.25, 0.25, 0.3262], ["Bi", "2c", 0.25, 0.25, 0.6942], ["N", "2c", 0.25, 0.25, 0.0826]], "relaxed_in": "r²SCAN+rVV10", "before_relaxation": {"source": "a calculated one from the Materials Project", "space_group": "P4/nmm", "origin_choice": 2, "cell": {"a": 4.725, "c": 9.413}, "sites": [["Nd", "2a", 0.75, 0.25, 0], ["Nd", "2c", 0.25, 0.25, 0.3242], ["Bi", "2c", 0.25, 0.25, 0.6939], ["N", "2c", 0.25, 0.25, 0.0824]]}}, "values": {"formation_energy_eV_per_atom": -1.429, "energy_above_hull_meV_per_atom": 10, "band_gap_eV": 0.0, "states_at_fermi_level_per_eV_per_atom": 0.12, "unenhanced_sommerfeld_coefficient_mJ_per_K2_per_mol_of_atoms": 0.28, "density_g_per_cm3": 8.21, "volume_Å3_per_atom": 25.87, "magnetic_order_without_4f_moments": "none", "formation_energy_with_spin_orbit_eV_per_atom": -1.416, "band_gap_with_spin_orbit_eV": 0.0, "states_at_fermi_level_with_spin_orbit_per_eV_per_atom": 0.11, "dimensions_of_bonding": 3, "is_polar": false, "nearest_neighbours_Å": {"Nd–N": 2.28, "Nd–Bi": 3.33}, "neighbours": {"Nd1": "4 N at 2.48 Å, 8 Nd (4 at 3.33 and 4 at 3.85 Å) and 4 Bi at 3.70 Å", "Nd2": "1 N at 2.28 Å, 5 Bi (4 at 3.33 and 1 at 3.44 Å) and 4 Nd at 3.85 Å", "Bi": "9 Nd (4 at 3.33, 1 at 3.44 and 4 at 3.70 Å)", "N": "5 Nd (1 at 2.28 and 4 at 2.48 Å) [NNd₅ square pyramid]"}, "lowest_mixture_of_other_formulas": [{"formula": "NdBi", "space_group": "Fm-3m", "share_of_atoms": 0.5, "formation_energy_eV_per_atom": -1.213, "structure_is_from": "the Materials Project"}, {"formula": "NdN", "space_group": "Fm-3m", "share_of_atoms": 0.5, "formation_energy_eV_per_atom": -1.665, "structure_is_from": "the Materials Project"}], "energy_above_that_mixture_meV_per_atom": 10}, "notes_on_the_results": {"notes": ["Through its 4 N, Nd1 shares edges with 4 Nd, and corners with 8 Nd (Nd–N–Nd 108 to 144°). Through its 1 N, Nd2 shares corners with 4 Nd (Nd–N–Nd 108°). That count leaves out Bi.", "The relaxed crystal is itself among the listed phases, one from the Materials Project, and the Materials Project or the COD lists a sample in its space group.", "No lower state came from starting with parallel spins.", "It has no gap, as the valence and conduction bands overlap, by at least 0.35 eV.", "In VASP's r²SCAN it has no gap with spin–orbit coupling, as the valence and conduction bands overlap by at least 0.08 eV. Without it there is none, as they overlap by at least 0.35 eV. The two overlaps come from different k-points, so a change in them needn't all be the coupling's.", "Its bands, in r²SCAN+rVV10, touch or overlap only slightly, and that functional can close a real gap."]}, "run_times": {"relaxation_and_ground_state": ["Our DFT code, r²SCAN+rVV10 single point, 5 runs (8 atoms): from 9 s (192 k-points, light settings) to 22 s (432 k-points) on 4 vCPUs (AMD EPYC), summing to 69 s.", "Our DFT code, r²SCAN+rVV10 relaxation (8 atoms, 192 k-points, 6 steps): 10 s on 16 vCPUs (AMD EPYC).", "Our DFT code, r²SCAN+rVV10 single point with band energies, 2 runs (8 atoms, 216 k-points): 9 s (bands at 121 k-points) and 12 s (bands at 366 k-points) on 16 vCPUs (AMD EPYC).", "Our DFT code, r²SCAN+rVV10 single point with band energies, 2 runs (8 atoms, 216 k-points): 10 s (bands at 27 k-points) and 13 s (bands at 24 k-points) on 4 vCPUs (AMD EPYC)."]}}